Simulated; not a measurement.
{"formula": "C16H12MnN2O4", "space_group": "P-1", "property": "Bader charges", "method": {"name": "r²SCAN+rVV10, with Bader's analysis of the density", "program": "our DFT code", "known_error": "In our tests on over 100 crystals, our DFT code's and VASP's mean charges of an element differed by 0.01 e in the median, and by about 0.3 e at most, in perchlorates, where our DFT code's match a calculation with all the electrons."}, "notes": ["Sites are numbered by element in the order of the structure's list, and are given only where an element's atoms differ by 0.05 e or more.", "A Bader charge is not an oxidation state: in a salt it's usually smaller, and in an alloy it also counts how the atoms share the space.", "Our own script averages the atoms' charges, and gives any maximum of the density on a bond between two like atoms of a non-metal or metalloid to those atoms.", "The remaining notes are on the crystal's structure and ground state.", "Without a U, the gap in r²SCAN+rVV10 of a compound with moments on an open d shell can be several times too narrow.", "r²SCAN+rVV10 can choose the wrong magnetic order, or give one to a crystal that really has none."], "structure": {"cell": {"a": 4.914, "b": 7.838, "c": 9.495, "alpha": 69.05, "beta": 79.76, "gamma": 74.23}, "sites": [["N", "2i", 0.0412, 0.8127, 0.8503], ["H", "2i", 0.0746, 0.5218, 0.5915], ["H", "2i", 0.136, 0.7397, 0.3512], ["H", "2i", 0.2514, 0.5176, 0.1716], ["H", "2i", 0.2754, 0.3137, 0.0172], ["H", "2i", 0.3557, 0.9262, 0.7035], ["H", "2i", 0.3944, 0.1827, 0.5214], ["Mn", "1a", 0, 0, 0], ["C", "2i", 0.059, 0.607, 0.6619], ["C", "2i", 0.1216, 0.415, 0.2068], ["C", "2i", 0.1286, 0.3068, 0.1175], ["C", "2i", 0.2203, 0.8297, 0.7248], ["C", "2i", 0.2317, 0.7355, 0.623], ["C", "2i", 0.3385, 0.7696, 0.3529], ["C", "2i", 0.4111, 0.7751, 0.4806], ["C", "2i", 0.5027, 0.8167, 0.2027], ["O", "2i", 0.2487, 0.1601, 0.8092], ["O", "2i", 0.3783, 0.8282, 0.0924]], "relaxed_in": "r²SCAN+rVV10", "starting_structure": "a measured one from the Crystallography Open Database"}, "values": {"mean_charges_e": {"N": -1.35, "H": 0.09, "Mn": 1.6, "C": 0.32, "O": -1.29}, "charges_of_unlike_sites_e": {"H1": 0.06, "H2": 0.08, "H3": 0.1, "H4": 0.13, "H5": 0.09, "H6": 0.06, "C1": -0.04, "C2": -0.02, "C3": 0.52, "C4": 0.54, "C5": -0.01, "C6": -0.04, "C7": -0.06, "C8": 1.7}, "mean_basin_volumes_Å3": {"N": 14.1, "H": 5.7, "Mn": 10.2, "C": 9.9, "O": 14.8}}, "ground_state": {"method": "r²SCAN+rVV10", "program": "our DFT code", "energy_above_hull_meV_per_atom": 219, "magnetic_order": "antiferromagnetic"}, "notes_on_the_results": {"notes": ["The remaining notes are on the crystal's structure and ground state.", "Its volume ends 5% smaller than in the measured structure from which it began. The calculation leaves out thermal and zero-point expansion."]}, "run_times": {"this_property": ["Our DFT code, r²SCAN+rVV10 single point with Bader charges (70 atoms, 72 k-points, spin-polarised): 3.0 min on 16 vCPUs (AMD EPYC)."]}}